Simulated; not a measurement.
{"formula": "Li2Sn(OH)6", "space_group": "P2_1/c", "property": "large polarons", "method": {"name": "r²SCAN, by Fröhlich's model and Feynman's solution of it, from the band masses, the Born charges and the vibrations at Γ", "program": "dft", "known_error": "In our tests on six simple semiconductors and halides, the electrons' coupling lay within 20% of the value that follows from measurements in five (listed by Devreese, arXiv:cond-mat/0004497) and was half of it in CuCl (whose measured phonon we took from memory), and holes, edges of d or f bands and compounds of Pb, Bi or Po weren't tested."}, "notes": ["Spin–orbit coupling is left out. Where an edge is made of the levels of Sn, other than s levels, it can change that carrier's mass severalfold, and the other values change with the mass.", "Masses are in electron masses, at the polar phonons' energy from each band edge, and α is the Fröhlich coupling. The model leaves out short-range forces, which can trap a carrier whatever its α.", "The remaining notes are on the crystal's structure and ground state.", "The gap in r²SCAN is typically 20 to 30% too narrow, by our tests."], "caution": "Some of these results are doubtful; see the notes after them.", "values": {"electron_frohlich_coupling": 2.03, "electron_polaron_binding_meV": 155, "electron_polaron_mass_m_e": 0.74, "hole_frohlich_coupling": 7.34, "hole_polaron_binding_meV": null, "hole_polaron_mass_m_e": null, "mean_longitudinal_polar_phonon_meV": 74}, "structure": {"cell": {"a": 5.147, "b": 5.412, "c": 9.969, "beta": 113.88}, "sites": [["Li", "4e", 0.4434, 0.2438, 0.8447], ["Sn", "2a", 0, 0, 0], ["O", "4e", 0.0884, 0.2409, 0.8649], ["O", "4e", 0.2393, 0.7288, 0.9532], ["O", "4e", 0.387, 0.0911, 0.1645], ["H", "4e", 0.0565, 0.7425, 0.7349], ["H", "4e", 0.1575, 0.5627, 0.9314], ["H", "4e", 0.5003, 0.18, 0.1213]], "relaxed_in": "r²SCAN", "starting_structure": "a measured one from the Crystallography Open Database"}, "ground_state": {"method": "r²SCAN", "program": "dft", "energy_above_hull_meV_per_atom": 0, "magnetic_order": "none"}, "notes_on_the_results": {"notes": ["ε∞ is 2.63 and ε₀ is 5.64, and 1/ε∞ − 1/ε₀, as a mean over directions, is 0.203. The longitudinal polar modes that screen most lie between 34 and 130 meV. One mean stands for them only roughly.", "Electrons, at Γ: the conductivity mass is 0.50, and α uses ⟨√m⟩² = 0.50. Summed over the polar modes, α is 2.03, and with a mean phonon of 74 meV the length √(ħ/2mω) is 10.1 Å. The polaron is bound by 155 meV, and its mass is 0.74.", "Holes, at Γ: the conductivity mass is 6.1, and α uses ⟨√m⟩² = 6.6. Summed over the polar modes, α is 7.34, and with a mean phonon of 74 meV the length √(ħ/2mω) is 2.8 Å. The polaron is bound by 641 meV, and its mass is 180. The polaron's binding and mass count as no value, since so strongly coupled a carrier may well trap itself and hop, which a large polaron's model doesn't describe."]}, "run_times": {"this_property": ["r²SCAN DFPT Γ-point phonons, permittivity and Born charges with their ground state (30 atoms, 36 k-points, further k-points of its own for the field's response): 48 s on 16 vCPUs (AMD EPYC).", "r²SCAN single point with band energies (30 atoms, 36 k-points, bands at 105 k-points): 10 s on 16 vCPUs (AMD EPYC).", "r²SCAN single point with band energies, 2 runs (30 atoms, 36 k-points): 11 s (bands at 8 k-points) and 13 s (bands at 15 k-points) on 4 vCPUs (AMD EPYC).", "Together these used 17 vCPU-minutes."]}}